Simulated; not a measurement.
{"title": "A matched pair for the selective deposition of Mo: MoCl₅, with AcOH as the inhibitor, on oxidised TiN and on SiO₂", "precursor": "MoCl₅ [molybdenum pentachloride]", "inhibitor": "AcOH [acetic acid]", "co-reactant": "H₂ [hydrogen]", "series": ["Selective deposition: MoCl₅ [molybdenum pentachloride], after AcOH [acetic acid], on two surfaces. The first is each member in turn, and the second is amorphous SiO₂ with 4.1 OH per nm²", "Selective deposition: MoCl₅ [molybdenum pentachloride], after each inhibitor, on two surfaces. The first is TiN(111), with a full layer of O in the places of the next N, and H on one O in three, and the second is amorphous SiO₂ with 4.1 OH per nm²"], "method": "Plane-wave PAW DFT, on periodic slabs. Learned potentials quenched any glass and proposed the poses and paths, and r²SCAN+rVV10 refined the lowest, so it gives the structures, bond lengths and charges. The other functionals' energies are single points on those structures, with hybrids only where the slab has a gap. A lower pose or path may exist, and only a few sorts of first reaction were searched. On a layer those were up to three sorts at what is left of the surface, and one attack on the inhibitor.", "known_errors": "Such calculations failed our test of whether they predict a measured selectivity. A kinetic rule, which we fixed beforehand, turned their energies into a call of growth on one surface, on the other, or with no selectivity. It was right for 22 of 50 published cases (44%), where always saying “no selectivity” is right for 25. Of the 25 selective cases it got 6 and had 3 backwards, and it called 9 of the other 25 selective. Where all the functionals agreed it was right for 19 of 38. On 24 further cases it got 11, as does that same guess. This tests the slabs, the energies and that rule together, and says nothing of any one energy's accuracy. The simpler comparisons of rates that are given here weren't tested themselves, and neither they nor the methods' agreement should be read as a forecast of whether or where a film grows. Each surface is one small, ideal patch, which is taken to stay as it is. A rate is that of the most reactive site that was found, however scarce, so a face with few such sites can seem as reactive as one with many. Steps, grain boundaries, dirt, later reactions, the precursor's decomposition in the gas and the growth of nuclei are left out, so a ratio of first steps' rates isn't a film's selectivity. This method's transition states missed our check against measurements: r²SCAN+rVV10 put 18 of 19, mostly of small molecules on silicon and metals, lower against the gas than experiments do, and was off by 0.38 eV on average (76% of their mean size, or 3.7 decades in a rate at 250 °C), and rev-vdW-DF2 by 0.30 eV (59%). A second check judged r²SCAN+rVV10's mean errors by pass marks that we fixed beforehand. Its measurements are mostly of small molecules, and its desorptions mostly of weakly bound ones, near 200 K. The 55 free-energy barriers to desorption from metals were 22% off, mostly too high, which passes, but is no better than guessing one value for all (rev-vdW-DF2 was 30% off, mostly too low, and misses). Without Au and Ag r²SCAN+rVV10's error is 32%, which would miss. The 31 on bare oxides and graphite were 18% off, which passes (rev-vdW-DF2 was 29% off, and misses). The 20 prefactors of desorption were 1.5 decades off, mostly too high, which only just passes, but is no better than guessing one value for all. The 16 free-energy barriers to a first reaction on metals were 26% off, mostly too low, which misses (rev-vdW-DF2 was 26% off, mostly too low, and misses). The 14 free-energy barriers to a layer's decomposition on metals were 51% off, mostly too high, which misses, and is no better than guessing one value for all (rev-vdW-DF2 was 50% off, and misses). The worst was four times too high, in a perfect layer that left its fragments no free site, and 3 more layers gave no value. The 10 chances that a precursor reacts at a collision were 4.2 decades off, too high in 8, which misses, and is no better than guessing one value for all (rev-vdW-DF2 was 4.0 decades off, too high in 8, and misses). About half of those references are our estimates from the dose that saturates a face, whereas the calculation is for its best site. The 12 chances that H₂ or CH₄ reacts at a collision with a metal were 1.6 decades off, too high in 12, which passes (rev-vdW-DF2 was 1.0 decades off, too high in 10, and passes). The 43 full layers' densities were 27% off, which misses. On metals the outcome was right for 42 of 43 molecules that react on heating, and 18 of 27 that leave whole, which misses. Another 5 of its slowest cases hadn't ended. No rate was checked for a precursor of Mo, Ru or Hf, on a native oxide, or for any precursor on a layer. Our oxidised TiN ends in a closed, ordered layer, in which each O is bonded to three Ti, with no terminal OH or open Ti. In r²SCAN+rVV10 at 250 °C, eight inhibitors reacted 3 to 26 decades more slowly on it than on our amorphous TiO₂, so a real, disordered oxide on TiN may be far more reactive. The SiO₂ slab isn't in its lowest form. The values here count from the slab as it was prepared, unless they say otherwise.", "definitions": "Energies are electronic ones, in eV, with no zero-point term. A binding energy, a top and a reaction energy count from the surface and the molecule apart, and are negative where they lie lower. A reaction's top is its highest saddle, or what stands in for one, and its products may lie higher still. Its barrier is that top above the whole molecule's bound state, as it's given. No barrier was searched between that state and the gas or a path's start, so the desorption barrier is taken as the binding's size. A reaction's values are those of the site where its path was followed, and its product may lie lower at another. A table of the fastest reaction's rates takes each method's own fastest at each temperature. But on a layer each reaction's way in from the gas was followed too, and gives the top where it's the harder step. A layer's loss counts from the intact layer, with any co-reactant apart. It's that of one of the better-held molecules, so a weaker one may go sooner, and the last ones later. A method that has no value for it is given r²SCAN+rVV10's in the fates. Those and the uptakes are a freshly dosed layer's, before any co-reactant. A star marks what is bound to the surface, and ·H a molecule or ligand that has taken up a hydrogen.", "rates": {"about": "Rates are by transition-state theory, from each named method's energies on r²SCAN+rVV10's structures, with a value for each temperature. The spread is the range of the methods' logarithms. rev-vdW-DF2 and optB88-vdW are close kin, so their agreement shows little. Gases are ideal, with their translation, rigid rotation, symmetry number and spin. Calculated vibrations are r²SCAN+rVV10's harmonic ones, of the whole molecule and of the surface's light atoms that it engages. A small imaginary one counts as real, and any under 50 cm⁻¹ is raised to that. Vibrations from the clean face are r²SCAN+rVV10's harmonic ones for the same sort of state without the inhibitor, so they leave out any entropy that crowding takes. Estimated vibrations come from a rule of ours, which turns a gas's rigid motions into soft vibrations and is fitted to calculated ones, so their prefactors are only typical ones. On 919 calculated states, most of them outside that fit, it misses the free energy's thermal part by 12% on average (about 13-fold in a rate at 280 °C), and by far more with bulky ligands, so it's shifted to match a like calculated state where there is one. Every site is taken to cover 0.2 nm², to match the calculated one, to ignore its neighbours and to trap each molecule that strikes it while it's empty. Desorption follows from that by detailed balance. “At once” marks a constant over kT/h, about 10¹³ s⁻¹, where this theory fails and no spread is given. A reaction's rate is how fast an unreacted site is converted for good, if that were its only reaction. A product can fall back until its by-product leaves, or until a further step uses it up, which is assumed to take a second. Only the time that a site spends unreacted is counted, so a rate can exceed that step's. A layer's group that leaves as a molecule counts as lost only once it's in the gas. The rate includes the wait for a molecule, so it can't exceed the collisions, and methods that all reach that limit may still differ on the barrier. Tunnelling, other conformers and a weakly bound molecule's free gliding are left out, so the spread isn't the whole error. These are single steps on an ideal face, and not rates of growth.", "celsius": [250, 400, 550], "pressures_Pa": {"precursor": 10, "inhibitor": 100, "co-reactant": 100}}, "surfaces": {"oxidised TiN": {"is": "TiN(111), with a full layer of O in the places of the next N, and H on one O in three", "note": "The full, ordered layer is an idealised ending.", "work_function_eV": {"r²SCAN+rVV10": 3.53}}, "SiO₂": {"is": "amorphous SiO₂ with 4.1 OH per nm²", "note": "This is one patch of 1.5 nm² of one glass, whose sites differ from each other and from other patches'. It has strained small rings, and hollows about 5 Å deep.", "slab's_band_edges_from_the_vacuum_eV": {"r²SCAN+rVV10": {"highest_filled": -8.15, "lowest_empty": -1.93}, "HSE06-D3(BJ)": {"highest_filled": -9.09, "lowest_empty": -1.75}}}}, "precursor_on_the_clean_surfaces": {"SiO₂": {"cell": "1.45 nm², 101 atoms before the gas, 1×1 k-points and 540 eV", "whole_molecule": {"held_by": "1 bond between its Mo and the face's O and 1 hydrogen bond between its Cl and the face's H", "shortest_distances_Å": {"its Mo to the face's O": 2.28, "its Cl to the face's H": 2.11}, "bader_charge_of_the_bound_molecule_e": -0.04, "binding_energy_eV": {"r²SCAN+rVV10": -1.08, "rev-vdW-DF2": -0.9, "optB88-vdW": -1.18, "HSE06-D3(BJ)": -1.15, "spread": "0.28 eV (26%)"}, "vibrations": "calculated", "desorption": {"log10_prefactor_per_second_at_400_C": 17.6, "log10_rate_constant_per_second": {"r²SCAN+rVV10": [8.3, 10.4, 11.7], "rev-vdW-DF2": [10.0, 11.7, 12.8], "optB88-vdW": [7.4, 9.7, 11.1], "HSE06-D3(BJ)": [7.6, 9.9, 11.3], "spread": [2.6, 2.0, 1.7]}}}, "fastest_reaction_by_r²SCAN+rVV10_at_400_C": {"equation": "O–H* + MoCl₅ → O–MoCl₄* + HCl", "doubts": ["Some of these results are doubtful; see the notes after them."], "sort": "exchange of its Cl with the face's O–H", "lengths_at_its_top_Å": {"O–H, parting": 1.83, "H–Cl, forming": 1.31, "Mo–O, forming": 1.96}, "reaction_energy_with_the_by_product_in_the_gas_eV": {"r²SCAN+rVV10": -0.2, "rev-vdW-DF2": -0.15, "optB88-vdW": -0.4, "HSE06-D3(BJ)": -0.35, "spread": "0.25 eV (125%)"}, "the_same_with_the_product_settled_to_a_lower_form_which_the_rates_do_not_use_eV": {"r²SCAN+rVV10": -0.67, "rev-vdW-DF2": -0.5, "optB88-vdW": -0.65, "HSE06-D3(BJ)": -0.72, "spread": "0.22 eV (33%)"}, "desorption_barrier_of_the_by_product_eV": {"r²SCAN+rVV10": 0.34, "rev-vdW-DF2": 0.31, "optB88-vdW": 0.4, "HSE06-D3(BJ)": 0.37, "spread": "0.09 eV (26%)"}, "vibrations": "calculated", "log10_prefactor_per_second_at_400_C": 13.3, "notes_on_the_results": {"doubts": ["Another proposed path, which might be lower, came to nothing in DFT."]}}, "other_reactions": [{"equation": "MoCl₅ → MoCl₄* + Cl*", "no_result": "DFT followed it, but its top, its product or its rate was unsound, so its values are left out. As calculated it wasn't clearly faster than those that are given, though it might be."}]}}, "inhibitor_on_the_clean_surfaces": {"oxidised TiN": {"cell": "0.93 nm², 112 atoms before the gas, 3×3 k-points and 540 eV", "whole_molecule": {"held_by": "1 hydrogen bond between its H and the face's O and 2 hydrogen bonds between its O and the face's H", "shortest_distances_Å": {"its H to the face's O": 1.59, "its O to the face's H": 1.67}, "its_most_stretched_bond": "O–H, by 4%", "bader_charge_of_the_bound_molecule_e": -0.01, "binding_energy_eV": {"rev-vdW-DF2": -0.89, "optB88-vdW": -0.97}, "vibrations": "calculated", "desorption": {"log10_prefactor_per_second_at_400_C": 17.0, "log10_rate_constant_per_second": {"r²SCAN+rVV10": [8.6, 10.5, 11.7], "rev-vdW-DF2": [9.4, 11.1, 12.1], "optB88-vdW": [8.5, 10.4, 11.6], "spread": [0.9, 0.7, 0.5]}}}, "fastest_reaction_by_r²SCAN+rVV10_at_400_C": {"equation": "OH* + AcOH → OAc* + H₂O", "doubts": ["Some of these results are doubtful; see the notes after them."], "sort": "condensation of its O–H with the face's O–H group", "lengths_at_its_top_Å": {"O–H, parting": 1.47, "H–O, forming": 1.0, "Ti–O, forming": 2.06}, "reaction_energy_with_the_by_product_in_the_gas_eV": {"r²SCAN+rVV10": 0.18, "rev-vdW-DF2": 0.19, "optB88-vdW": 0.11, "spread": "0.08 eV (44%)"}, "desorption_barrier_of_the_by_product_eV": {"r²SCAN+rVV10": 0.81, "rev-vdW-DF2": 0.74, "optB88-vdW": 0.77, "spread": "0.07 eV (9%)"}, "vibrations": "calculated", "log10_prefactor_per_second_at_400_C": 12.2, "notes_on_the_results": {"doubts": ["Another proposed path, which might be lower, came to nothing in DFT.", "Its saddle is very loose, or another motion's."]}}}, "SiO₂": {"cell": "1.45 nm², 101 atoms before the gas, 1×1 k-points and 540 eV", "whole_molecule": {"held_by": "2 hydrogen bonds between its O and the face's H and 1 hydrogen bond between its H and the face's O", "shortest_distances_Å": {"its O to the face's H": 1.74, "its H to the face's O": 1.82}, "bader_charge_of_the_bound_molecule_e": 0.03, "binding_energy_eV": {"r²SCAN+rVV10": -1.1, "rev-vdW-DF2": -1.05, "optB88-vdW": -1.18, "HSE06-D3(BJ)": -1.12, "ωB97M-V": -1.06, "spread": "0.13 eV (12%)"}, "vibrations": "calculated", "desorption": {"log10_prefactor_per_second_at_400_C": 17.6, "log10_rate_constant_per_second": {"r²SCAN+rVV10": [8.2, 10.3, 11.6], "rev-vdW-DF2": [8.7, 10.7, 11.9], "optB88-vdW": [7.4, 9.7, 11.1], "HSE06-D3(BJ)": [8.0, 10.2, 11.5], "ωB97M-V": [8.6, 10.6, 11.8], "spread": [1.3, 1.0, 0.8]}}}, "fastest_reaction_by_r²SCAN+rVV10_at_400_C": {"equation": "OH* + AcOH → OAc* + H₂O", "sort": "condensation of its O–H with the face's O–H group", "lengths_at_its_top_Å": {"O–H, parting": 1.17, "Si–O, parting": 1.78, "H–O, forming": 1.22, "Si–O, forming": 1.84}, "reaction_energy_with_the_by_product_in_the_gas_eV": {"r²SCAN+rVV10": 0.02, "rev-vdW-DF2": 0.08, "optB88-vdW": -0.01, "HSE06-D3(BJ)": 0.03, "ωB97M-V": -0.02, "spread": "0.10 eV"}, "the_same_with_the_product_settled_to_a_lower_form_which_the_rates_do_not_use_eV": {"r²SCAN+rVV10": -0.14, "rev-vdW-DF2": -0.14, "optB88-vdW": -0.2, "HSE06-D3(BJ)": -0.17, "ωB97M-V": -0.16, "spread": "0.06 eV (43%)"}, "desorption_barrier_of_the_by_product_eV": {"r²SCAN+rVV10": 0.55, "rev-vdW-DF2": 0.53, "optB88-vdW": 0.59, "HSE06-D3(BJ)": 0.54, "ωB97M-V": 0.48, "spread": "0.11 eV (20%)"}, "vibrations": "calculated", "log10_prefactor_per_second_at_400_C": 12.3}, "other_reactions": [{"equation": "AcOH → OAc* + H*, by O–H scission, opening one of the face's Si–O bonds", "doubts": ["Its top is the highest structure on the lowest way through all that DFT's search calculated, and may be no true saddle.", "Some of these results are doubtful; see the notes after them."], "r²SCAN+rVV10": {"reaction_energy_eV": -0.92}, "notes_on_the_results": {"doubts": ["At 400 °C its product mostly falls back.", "Its top has no imaginary vibration among the atoms that were moved, so it's very flat, or needs more of the face to move."]}}]}}, "inhibitor_layers": {"oxidised TiN": {"no_layer": "No layer was built, since by r²SCAN+rVV10 the whole molecule leaves within a second even at 100 °C, and no reaction that was found would leave a lasting product within an hour at 1 kPa and up to 400 °C."}, "SiO₂": {"form": "a layer of C₂H₃O₂ from AcOH, held by O–Si bonds, in place of some of the face's OH (AcOH + OH* → C₂H₃O₂* + H₂O)", "molecules_in_the_cell": 5, "molecules_per_nm2": 3.4, "height_Å": 2.2, "bonds_to_the_face": {"O–Si": {"for_each_molecule": 1.0, "mean_Å": 1.65}}, "hydrogen_bonds": {"the face's O–H to its O": {"for_each_molecule": 0.2, "mean_Å": 1.73}}, "share_of_the_face_hidden_from_above": 0.6, "widest_opening_from_above_Å": 4.5, "widest_opening_with_one_missing_Å": 7.0, "face's_protons_left_in_the_cell": {"O–H": 1}, "energy_of_adding_the_first_eV": {"r²SCAN+rVV10": -0.14, "rev-vdW-DF2": -0.14, "optB88-vdW": -0.2, "HSE06-D3(BJ)": -0.17, "ωB97M-V": -0.16, "spread": "0.06 eV (43%)"}, "loss_by_heat": {"equation": "C₂H₃O₂* + H* → AcOH", "doubts": ["Some of these results are doubtful; see the notes after them."], "reaction_energy_with_the_by_product_in_the_gas_eV": {"r²SCAN+rVV10": 1.58, "rev-vdW-DF2": 1.35, "optB88-vdW": 1.54, "HSE06-D3(BJ)": 1.57, "ωB97M-V": 1.6, "spread": "0.25 eV (16%)"}, "vibrations": "calculated", "log10_rate_per_molecule_per_second": {"r²SCAN+rVV10": [3.3, 5.9, 7.3], "rev-vdW-DF2": [4.8, 6.9, 8.1], "optB88-vdW": [3.9, 6.5, 7.9], "HSE06-D3(BJ)": [2.8, 5.3, 6.8], "ωB97M-V": [3.3, 5.8, 7.3], "spread": [2.0, 1.6, 1.3]}, "notes_on_the_results": {"doubts": ["The step C₂H₃O₂* + H* → AcOH uses up a cell's 1 remaining acidic H, so by itself it can take at most 1 of its 5 molecules, and only thins the layer.", "The layer is crowded, in that its weakest molecule gains 0.3 eV less than a lone one in r²SCAN+rVV10. Any one molecule's loss can relieve that, so a fast loss may only thin the layer."]}}, "loss_by_H₂": {"equation": "C₂H₃O₂* + H₂ → AcOH + H*", "doubts": ["Some of these results are doubtful; see the notes after them."], "reaction_energy_with_the_by_product_in_the_gas_eV": {"r²SCAN+rVV10": 1.15, "rev-vdW-DF2": 1.04, "optB88-vdW": 1.22, "HSE06-D3(BJ)": 1.04, "ωB97M-V": 1.14, "spread": "0.18 eV (16%)"}, "vibrations": "calculated", "log10_rate_per_molecule_per_second": {"r²SCAN+rVV10": [-12.8, -9.3, -7.0], "rev-vdW-DF2": [-12.8, -9.2, -7.0], "optB88-vdW": [-13.4, -9.7, -7.4], "HSE06-D3(BJ)": [-13.0, -9.4, -7.1], "ωB97M-V": [-14.5, -10.6, -8.1], "spread": [1.7, 1.4, 1.1]}, "notes_on_the_results": {"doubts": ["The layer is crowded, in that its weakest molecule gains 0.3 eV less than a lone one in r²SCAN+rVV10. Any one molecule's loss can relieve that, so a fast loss may only thin the layer."]}}}}, "precursor_on_a_full_layer": {"SiO₂": {"note": "These take the layer as given, though r²SCAN+rVV10 doesn't show it to stay at 250 or 400 or 550 °C.", "cell": "1.45 nm², with 126 atoms in the slab and its layer, 1×1 k-points and a cutoff of 540 eV", "not_searched": ["The clean face's reaction MoCl₅ → MoCl₄* + Cl* wasn't searched here."], "whole_molecule": {"held_by": "bonding of its Mo to an inhibitor's O", "shortest_distances_Å": {"its Mo to an inhibitor's O": 2.13}, "height_of_its_Mo_above_the_undisturbed_layer's_highest_heavy_atom_Å": 0.5, "bader_charge_of_the_bound_molecule_e": -0.12, "binding_energy_eV": {"r²SCAN+rVV10": -1.18, "rev-vdW-DF2": -0.99, "optB88-vdW": -1.22, "HSE06-D3(BJ)": -1.16, "spread": "0.23 eV (19%)"}, "vibrations": "estimated", "desorption": {"log10_prefactor_per_second_at_400_C": 17.6, "log10_rate_constant_per_second": {"r²SCAN+rVV10": [6.7, 9.2, 10.7], "rev-vdW-DF2": [8.5, 10.6, 11.8], "optB88-vdW": [6.4, 8.9, 10.5], "HSE06-D3(BJ)": [6.9, 9.3, 10.8], "spread": [2.1, 1.7, 1.3]}}}, "other_reactions": [{"equation": "O–H* + MoCl₅ → O–MoCl₄* + HCl", "r²SCAN+rVV10": {"reaction_energy_with_the_by_product_in_the_gas_eV": 0.45}}]}}, "precursor_on_a_layer_with_one_molecule_missing": {"SiO₂": {"note": "These take the layer as given, though r²SCAN+rVV10 doesn't show it to stay at 250 or 400 or 550 °C.", "cell": "1.45 nm², with 121 atoms in the slab and its layer, 1×1 k-points and a cutoff of 540 eV", "not_searched": ["The clean face's reaction MoCl₅ → MoCl₄* + Cl* wasn't searched here."], "whole_molecule": {"held_by": "bonding of its Mo to an inhibitor's O", "shortest_distances_Å": {"its Mo to an inhibitor's O": 2.14}, "height_of_its_Mo_above_the_undisturbed_layer's_highest_heavy_atom_Å": 0.5, "bader_charge_of_the_bound_molecule_e": -0.11, "binding_energy_eV": {"r²SCAN+rVV10": -1.14, "rev-vdW-DF2": -0.94, "optB88-vdW": -1.15, "HSE06-D3(BJ)": -1.1, "spread": "0.21 eV (18%)"}, "vibrations": "estimated", "desorption": {"log10_prefactor_per_second_at_400_C": 17.7, "log10_rate_constant_per_second": {"r²SCAN+rVV10": [6.8, 9.3, 10.8], "rev-vdW-DF2": [8.7, 10.8, 12.0], "optB88-vdW": [6.8, 9.2, 10.8], "HSE06-D3(BJ)": [7.2, 9.6, 11.1], "spread": [1.9, 1.6, 1.2]}}}, "fastest_reaction_by_r²SCAN+rVV10_at_400_C": {"equation": "O–H* + MoCl₅ → O–MoCl₄* + HCl", "sort": "exchange of its Cl with the face's O–H", "lengths_at_its_top_Å": {"O–H, parting": 1.38, "H–Cl, forming": 1.45, "Mo–O, forming": 2.04}, "reaction_energy_with_the_by_product_in_the_gas_eV": {"r²SCAN+rVV10": -0.22, "rev-vdW-DF2": -0.12, "optB88-vdW": -0.33, "HSE06-D3(BJ)": -0.41, "spread": "0.29 eV (132%)"}, "desorption_barrier_of_the_by_product_eV": {"r²SCAN+rVV10": 0.2, "rev-vdW-DF2": 0.21, "optB88-vdW": 0.27, "HSE06-D3(BJ)": 0.22, "spread": "0.07 eV (35%)"}, "vibrations": "calculated and from the clean face and estimated", "log10_prefactor_per_second_at_400_C": 13.2}, "other_reactions": [{"equation": "[C₂H₃O₂]* + MoCl₅ → Cl* + [C₂H₃O₂]MoCl₄, where the inhibitor's group is in square brackets", "doubts": ["Some of these results are doubtful; see the notes after them."], "r²SCAN+rVV10": {"reaction_energy_with_the_by_product_in_the_gas_eV": -0.09}, "notes_on_the_results": {"doubts": ["Its saddle wasn't followed down to the reactants and the products.", "Its saddle is so flat that the precursor's and the reacting atoms' vibrations show no unstable mode, so it may be only a shoulder."]}}]}}, "comparison": {"about": "These are calculated steps on ideal slabs, and no forecast of whether or where a film grows, even where the methods agree. A rule that we built on such steps called 22 of 50 published cases of selective deposition rightly (44%), where always saying “no selectivity” gets 25. What follows comes from the same states as the rates above. The precursor's uptake is how often an empty site gains it for at least a second. Where the bound molecule stays that long, every collision is assumed to count, less any that a calculated saddle before that state turns back. Otherwise it's the collisions times the chance of its likeliest reaction that leaves its central atom there. It has a range where a product can fall back or carry that atom off, or where the whole molecule, if it ignored its neighbours, would fill most sites but leaves within a second, as the further step that uses that state up takes a second or no time. Where r²SCAN+rVV10 has a by-product leave within that second, its calculated exit is the further step, and gives no range. By our own criterion the inhibitor stays where a lone molecule takes the layer's form within 100 s at 100 Pa, and then can't return to the gas within a second. A form that loses an H to a metal, or an acidic one to a bare metallic nitride's N or a metal's adsorbed O (whose hop to the metal is assumed), stays instead unless it's over 0.2 eV uphill in free energy, with that H adsorbed or gone as H₂ at 0.1 Pa, and always where we lack the H's energy. The layer is then taken to be complete, unless heat removes one of its molecules, or takes one over the top of a scission on a metal (other than a β hydrogen's), within a second, which may only thin it, and the precursor then has no rate. Nor has it where a form that wouldn't last crosses such a top, or loses one of two fragments other than H, sooner than it returns to the gas. Otherwise, where no form stays the surface is taken to be clean, though a few molecules may still break there, and where only another form does, whose layer wasn't calculated, the precursor has no rate. A layer is full by our own cut-off on what a further molecule gains, and a missing molecule's site is as it was before the inhibitor came. Further bonds, cross-links and reactions of a molecule's leftover ligands are left out, and only a few sorts of loss were searched. A form that has given off a by-product is assumed not to return, though on a hydroxylated oxide it might, by taking a neighbouring OH's proton.", "the_inhibitor's_fate": {"oxidised TiN": {"r²SCAN+rVV10": ["reacts too slowly to stay", "reacts too slowly to stay", "reacts too slowly to stay"], "rev-vdW-DF2": ["reacts too slowly to stay", "reacts too slowly to stay", "reacts too slowly to stay"], "optB88-vdW": ["reacts too slowly to stay", "reacts too slowly to stay", "reacts too slowly to stay"]}, "SiO₂": {"r²SCAN+rVV10": ["is thinned by heat", "is thinned by heat", "is thinned by heat"], "rev-vdW-DF2": ["is thinned by heat", "is thinned by heat", "is thinned by heat"], "optB88-vdW": ["is thinned by heat", "is thinned by heat", "is thinned by heat"], "HSE06-D3(BJ)": ["is thinned by heat", "is thinned by heat", "is thinned by heat"], "ωB97M-V": ["is thinned by heat", "is thinned by heat", "is thinned by heat"]}}, "log10_of_the_precursor's_uptake_on_oxidised TiN_over_that_on_SiO₂": {"without the inhibitor": {"r²SCAN+rVV10": [1.0, 1.8, 2.2], "rev-vdW-DF2": [2.0, 2.5, 2.8], "optB88-vdW": [0.0, 0.4, 1.0], "spread": [2.0, 2.1, 1.8]}}, "at_400_C": {"the inhibitor": "By r²SCAN+rVV10, on oxidised TiN the inhibitor reacts too slowly to stay, and on SiO₂ it is thinned by heat. On oxidised TiN that is the result of our closed, ordered layer of O, and a disordered oxide may well take the inhibitor up. On SiO₂ heat removes a better-held molecule of the layer in about 10^-6 s (C₂H₃O₂* + H* → AcOH, +1.6 eV), but that uses up the acidic H, and so only thins it. What that leaves can differ from the calculated gap.", "without the inhibitor": "By r²SCAN+rVV10, on oxidised TiN the precursor is taken up by reacting (O–H* + MoCl₅ → O–MoCl₄* + HCl), at about 10^4 s⁻¹. On SiO₂ the precursor is taken up by reacting (O–H* + MoCl₅ → O–MoCl₄* + HCl), at about 10^2 s⁻¹. On SiO₂ that reaction may have an easier way than the one that is given, so the rate may be too low. Its calculated uptake is at least tenfold faster on oxidised TiN by r²SCAN+rVV10 and rev-vdW-DF2, but within tenfold on the two by optB88-vdW. It's over 1 s⁻¹ on both by all 3 methods."}}}